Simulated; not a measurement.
{"material": "A free film of monoclinic (P2₁/c) ZrO2 with (010) faces, 2 layers of cations thick, at its crystal's own lattice, bare", "series": ["A free film of ZrO2 with faces that come from the fluorite cube's {100}, 2 layers of cations thick, at its crystal's own lattice, bare. What changes is the phase and its face.", "A free film of monoclinic (P2₁/c) ZrO2 with (010) faces, at its crystal's own lattice, bare. What changes is the thickness.", "A free film of a compound in the phase monoclinic (P2₁/c) with (010) faces, 2 layers of cations thick, at its crystal's own lattice, bare. What changes is the compound."], "method": "Plane-wave PAW DFT in VASP 6.6.1, with static nuclei and a 600 eV cutoff, on a neutral periodic film of Zr4O8 with 14 Å of vacuum and a dipole correction. It was cut from the crystal's r²SCAN+rVV10 structure (indexed on a cell of 5.130, 5.234 and 5.291 Å at 90.0°, 99.1° and 90.0°), with a face of 5.130 × 5.291 Å at 80.9°. Energies are on a 2×2 k-mesh that is shifted off Γ. Levels are on a 2×2 one with Γ, which can miss a band's edge, and so are HSE06's energies, as differences from r²SCAN+rVV10's. One-shot HSE06 is HSE06's energy and levels on r²SCAN+rVV10's orbitals, without self-consistency. There is no vibrational energy, substrate or electrode. The learned potential PET-MAD, with an electrostatic term of ours, relaxed 163 arrangements of a face on 1 cut between the layers of cations, with the inside held, and then 28 whole films. It also relaxed 12 starts made from the forms that like films take at another thickness or strain, in a smaller cell or in a like compound. With steps from PET-MAD, r²SCAN+rVV10 relaxed 3 structures, and this is the lowest that keeps the phase. The others ended +0.07 and -4.15 eV from it. No larger cell was searched, and no other phase unless this film or a like one fell into it. Every atom was free, with no symmetry. The other functionals' values are single points on that structure and on its crystal's. By our own marks, a film keeps its phase if at most a twentieth of its middle layers' bonds break, as few are new, and as vectors they lie within 0.42 Å of the crystal's on average. A bond that moves by over 1.2 Å counts as broken.", "known_errors": ["r²SCAN+rVV10's bare surface energies, as means over Wulff shapes, against 17 measured on oxides, nearly all by calorimetry on powders: 28% off on average (our mark is 25%), and 7 are too large in size; the changes between them are 79% off (mark 50%), and 37 of 49 go the right way. This missed our marks. The measurements disagree too: monoclinic ZrO2 has 3.45 J/m² by its heat of solution (Radha et al., 2009), and 1.93 by that of adsorbing water (Drazin and Castro, 2015).", "r²SCAN+rVV10's shifts of the outer atoms, against 18 from diffraction on TiO2, Al2O3, MgO and ZnO: 64% off on average (our mark is 40%), and 12 are too large in size; 16 of 18 have the right sign. This missed our marks.", "The crystals' ionisation energies in HSE06, one-shot or self-consistent, against 9 from photoemission on oxides and GaN: 7% off on average (our mark is 10%), and 3 are too large in size; the changes between them are 71% off (mark 50%), and 24 of 27 go the right way. This missed our marks.", "A search with twice the effort, from another seed, found a lower form, by over 0.02 J/m², in 0 of 40 bare films that keep their phase. The largest gain was 0.00 J/m², or 0% of their mean surface energy.", "The records give the forms so found, but a film with no such start may have missed as much.", "In PBEsol, Quantum ESPRESSO's energies for each area differ from VASP's by 1.1% on average, in 82 of our bare films.", "On average over the 319 of our bare ZrO2 films that had both, one-shot HSE06 differs from self-consistent HSE06 by 0.2% in the energy for each area, +0.05 eV (+0.6%) in the ionisation energy and +0.12 eV (+2.4%) in the gap."], "doubts": ["Some of these results are doubtful; see the notes after them."], "thickness_at_the_crystal's_density_nm": 0.52, "r²SCAN+rVV10_phase": "Of the 14 bonds that its middle has as cut, it has broken 0, and it has made 0 new. As vectors they lie 0.36 Å from the crystal's. The coordination there is 4.9. So it keeps its phase. It is only metastable, as another film that was found lies 4.15 eV a cell (1036 meV per cation) lower in r²SCAN+rVV10, at the same lattice. Of the 14 bonds that that one's middle has as cut, it has broken 4, and it has made 2 new. As vectors they lie 0.94 Å from the crystal's. The coordination there is 4.8. So it has left its phase, as it was cut.", "energies": {"about": "The film's energy over that of its crystal, for the area of its two faces, so it's their mean.", "surface_energy_J_per_m2": {"r²SCAN+rVV10": 2.314, "r²SCAN": 2.096, "PBEsol": 1.983, "LDA": 2.249, "one-shot HSE06": 1.977, "HSE06": 1.975, "spread_as_percent_of_the_main_value": 15}, "the_compound's_usual_phase": "monoclinic (P2₁/c)", "the_film's_energy_over_that_phase's_crystal_meV_per_cation": {"r²SCAN+rVV10": 1935.6, "r²SCAN": 1753.3, "PBEsol": 1658.5, "LDA": 1880.8, "one-shot HSE06": 1653.7, "HSE06": 1651.9}}, "r²SCAN+rVV10_stress": {"about": "The film's stress beyond its crystal's, as the mean of its two faces. It's positive where a face would shrink, and x is along the cell's first axis.", "surface_stress_N_per_m": {"xx": 0.62, "yy": 0.74, "xy": -1.22}}, "levels_eV": {"the_top's_vacuum_over_the_bottom's": {"r²SCAN+rVV10": 0.04, "r²SCAN": 0.04, "PBEsol": 0.07, "LDA": 0.06, "HSE06": 0.01}, "about_the_edges": "Against the vacuum beside each face. The film's own edges are its last filled and first empty levels, wherever in the film they lie. The crystal's edges are those of the bulk, placed by the mean potential at the middle layers' cations, so they leave out surface states and confinement.", "the_film's_own_edges": {"r²SCAN+rVV10": {"top": {"ionisation_energy": 7.38, "electron_affinity": 3.75}, "bottom": {"ionisation_energy": 7.35, "electron_affinity": 3.71}, "gap": 3.63}, "one-shot HSE06": {"top": {"ionisation_energy": 8.16, "electron_affinity": 3.39}, "bottom": {"ionisation_energy": 8.12, "electron_affinity": 3.35}, "gap": 4.77}, "HSE06": {"top": {"ionisation_energy": 8.13, "electron_affinity": 3.44}, "bottom": {"ionisation_energy": 8.12, "electron_affinity": 3.43}, "gap": 4.69}}, "the_crystal's_edges": {"r²SCAN+rVV10": {"top": {"ionisation_energy": 7.58, "electron_affinity": 3.44}, "bottom": {"ionisation_energy": 7.54, "electron_affinity": 3.4}, "gap": 4.14}, "one-shot HSE06": {"top": {"ionisation_energy": 8.33, "electron_affinity": 3.02}, "bottom": {"ionisation_energy": 8.29, "electron_affinity": 2.98}, "gap": 5.31}, "HSE06": {"top": {"ionisation_energy": 8.32, "electron_affinity": 3.1}, "bottom": {"ionisation_energy": 8.31, "electron_affinity": 3.09}, "gap": 5.22}}}, "r²SCAN+rVV10_structure": {"about": "Coordinations are Hoppe's effective ones, with their weighted bond lengths. An anion's charge is Bader's, with its hydrogens'. A face's anions are those down to 1.2 Å under its outer layer of cations.", "space_group_within_0.05_A": "P1", "its_cut_leaves_two_like_faces": true, "the_crystal": {"coordination": 6.7, "bond_A": 2.143, "bader_charge_e": 2.67, "anions": ["4 O on 3 cations at 2.10 Å, -1.31 e", "4 O on 4 cations at 2.21 Å, -1.36 e"]}, "layers_of_cations_from_the_top": {"coordination": [5.0, 4.8], "bond_A": [2.084, 2.048], "bader_charge_e": [2.59, 2.56]}, "spacings_between_them_A": [2.593], "their_changes_from_the_crystal's_percent": [-0.9], "each_face's_anions_and_any_foreign_ones_inside": {"top": ["2 O on 2 cations at 2.03 Å, -1.27 e", "2 O on 3 cations at 2.17 Å, -1.34 e"], "bottom": ["2 O on 2 cations at 1.98 Å, -1.21 e", "1 O on 3 cations at 2.15 Å, -1.36 e"]}, "cell_A": [[5.13, 0.0, 0.0], [0.84, 5.224, 0.0], [0.0, 0.0, 18.8]], "fractional_positions": {"O": "0.5549 0.5249 0.6270; 0.0433 0.1103 0.6264; 0.4569 0.0177 0.5251; 0.9477 0.8372 0.5162; 0.4262 0.5164 0.5042; 0.9141 0.3655 0.4665; 0.5678 0.0345 0.3865; 0.4126 0.5744 0.3730", "Zr": "0.2561 0.7914 0.5849; 0.7459 0.2456 0.5623; 0.6567 0.7337 0.4464; 0.2991 0.3062 0.4249"}}, "notes_on_the_results": {"doubts": ["Any faces with which it leaves its phase are passed over, so its faces needn't be those that it has at other thicknesses.", "No barrier towards the lower film was calculated, so this one may only rest on a shoulder on the way there."]}, "run_times": ["a crystal's r²SCAN+rVV10 relaxation in VASP, with steps from PET-MAD, 10 runs (12 to 24 atoms): 274 to 1,537 s each on 16 vCPUs (AMD EPYC, Intel Xeon).", "a search of the faces with the learned potential PET-MAD, 2 runs (12 atoms): 71 to 108 s each on 16 vCPUs (AMD EPYC, Intel Xeon).", "a film's r²SCAN+rVV10 relaxation in VASP, with steps from PET-MAD, 3 runs (12 atoms): 171 to 202 s each on 8 vCPUs (AMD EPYC, Intel Xeon).", "relaxations with the learned potential PET-MAD, 2 runs (12 atoms): 23 to 34 s each on 8 vCPUs (AMD EPYC, Intel Xeon).", "a film's single points in VASP, in r²SCAN+rVV10, r²SCAN, PBEsol and the LDA, with Bader's charges by critic2 (12 atoms): 182 s on 8 vCPUs (AMD EPYC).", "a film's one-shot HSE06 single point in VASP, after one in r²SCAN+rVV10 (12 atoms): 115 s on 16 vCPUs (Intel Xeon).", "a film's HSE06 single point in VASP, after one in r²SCAN+rVV10 (12 atoms): 444 s on 16 vCPUs (Intel Xeon).", "a crystal's single points in VASP, in r²SCAN+rVV10, r²SCAN, PBEsol and the LDA, with Bader's charges by critic2 (12 atoms): 173 s on 8 vCPUs (AMD EPYC).", "a crystal's one-shot HSE06 single point in VASP, after one in r²SCAN+rVV10, 2 runs (12 atoms): 112 to 197 s each on 8 vCPUs (AMD EPYC).", "a crystal's HSE06 single point in VASP, after one in r²SCAN+rVV10 (12 atoms): 1,066 s on 16 vCPUs (AMD EPYC).", "a crystal's single points in VASP, in r²SCAN+rVV10, r²SCAN, PBEsol and the LDA, with Bader's charges by critic2 (12 atoms): 179 s on 16 vCPUs (AMD EPYC).", "a crystal's HSE06 single point in VASP, after one in r²SCAN+rVV10 (12 atoms): 1,148 s on 32 vCPUs (AMD EPYC).", "a crystal's r²SCAN+rVV10 relaxation in VASP, with steps from PET-MAD, 2 runs (12 atoms): 330 to 446 s each on 8 vCPUs (Intel Xeon)."]}